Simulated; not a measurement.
{"formula": "Rb2TiBr5Cl", "space_group": "I4mm", "property": "band gap", "method": {"name": "HSE06, without phonons or spin–orbit coupling, but for the values that name the coupling", "program": "dft", "known_error": "We have no test on such crystals, and in our tests on other compounds of early transition metals HSE06 was usually wider than the measured gap, mostly an edge of absorption, by 0.4 to 1.0 eV."}, "notes": ["Coordinates of k are in the reciprocal axes of the conventional cell."], "values": {"band_gap_eV": 2.58, "gap_type": "indirect", "valence_top_at": "Γ", "conduction_bottom_at": "zone-boundary point k = (0, 0, 1)", "least_direct_gap_eV": 2.61, "least_direct_gap_at": "zone-boundary point k = (0, 0, 1)", "band_gap_with_spin_orbit_eV": 2.5}, "structure": {"cell": {"a": 7.327, "c": 10.229}, "sites": [["Rb", "4b", 0, 0.5, 0], ["Ti", "2a", 0, 0, 0.2468], ["Br", "2a", 0, 0, 0.4924], ["Br", "8c", 0.2428, 0.2428, 0.25], ["Cl", "2a", 0, 0, 0.0191]], "relaxed_in": "r²SCAN+rVV10", "starting_structure": "a calculated one from the Alexandria database"}, "ground_state": {"method": "r²SCAN+rVV10", "program": "dft", "energy_above_hull_meV_per_atom": 2, "band_gap_eV": 1.67, "magnetic_order": "none"}, "notes_on_the_results": {"notes": ["The gap with spin–orbit coupling is HSE06's, less the 0.08 eV that the coupling takes from the gap in r²SCAN on this structure."]}, "run_times": {"this_property": ["HSE06 single point with band energies (9 atoms, 75 k-points, bands at 6 k-points): 19 s on 16 vCPUs (AMD EPYC).", "r²SCAN single point, 2 runs (9 atoms): 10 s (75 k-points) and 10 s (5×5×5 k-mesh) on 4 vCPUs (Intel Xeon).", "r²SCAN single point with band energies, 2 runs (9 atoms, 75 k-points): 11 s (bands at 13 k-points) and 18 s (bands at 38 k-points) on 4 vCPUs (Intel Xeon).", "r²SCAN+SOC single point with band energies (9 atoms, 75 k-points, with a search for the band edges over many further k-points): 25 s on 16 vCPUs (AMD EPYC).", "Together these used 15 vCPU-minutes.", "Of these, the runs added for a study of the band edges with spin–orbit coupling (methods run: r²SCAN, r²SCAN+SOC) used 9.9 vCPU-minutes.", "A calculation may also rest on runs that weren't added for it."]}}